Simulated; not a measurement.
{"formula": "VNi6Pd", "space_group": "P4/mmm", "property": "Bader charges", "method": {"name": "r²SCAN, with Bader's analysis of the density", "program": "our DFT code", "known_error": "In our tests on over 100 crystals, our DFT code's and VASP's mean charges of an element differed by 0.01 e in the median, and by about 0.3 e at most, in perchlorates, where our DFT code's match a calculation with all the electrons."}, "notes": ["A Bader charge is not an oxidation state: in a salt it's usually smaller, and in an alloy it also counts how the atoms share the space.", "Our own script averages the atoms' charges, and gives any maximum of the density on a bond between two like atoms of a non-metal or metalloid to those atoms.", "Electrons between the atoms, as in an electride, count as an atom's unless the density has a maximum there."], "caution": "The crystal's structure or ground state is in some doubt; see the notes after the results.", "structure": {"cell": {"a": 5.084, "c": 3.485}, "sites": [["V", "1a", 0, 0, 0], ["Ni", "2f", 0, 0.5, 0], ["Ni", "4k", 0.241, 0.241, 0.5], ["Pd", "1c", 0.5, 0.5, 0]], "relaxed_in": "r²SCAN", "starting_structure": "a calculated one from the Alexandria database"}, "values": {"mean_charges_e": {"V": 1.16, "Ni": -0.13, "Pd": -0.37}, "mean_basin_volumes_Å3": {"V": 9.1, "Ni": 11.1, "Pd": 14.5}}, "ground_state": {"method": "r²SCAN", "program": "our DFT code", "energy_above_hull_meV_per_atom": 60, "magnetic_order": "ferrimagnetic", "kind_of_order_is_decided_in_this_method": false}, "notes_on_the_results": {"notes": ["The remaining notes are on the crystal's structure and ground state.", "The magnetic order is undecided, since the lowest states are too close to rank with confidence. DFT often gives a metal weak moments that the real one lacks, so this one's may not be real."]}, "run_times": {"this_property": ["Our DFT code, r²SCAN single point with Bader charges (8 atoms, 1,008 k-points, spin-polarised): 99 s on 4 vCPUs (AMD EPYC)."]}}